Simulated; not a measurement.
{"formula": "Ti5Co6Zn", "space_group": "Immm", "property": "plasma frequency and Fermi velocity", "method": {"name": "r²SCAN", "program": "The DFT code and BoltzTraP2 26.3.1", "known_error": "In our tests on 28 metals, its plasma frequencies missed the measured ones by 13% in the median and were mostly too high, most of all in the magnets Fe and FeSn, at 1.7 and 2.6 times the measured."}, "notes": ["BoltzTraP2 interpolated the bands from 578 irreducible k-points. The sums over the Fermi surface are at 300 K, without spin–orbit coupling. The plasma frequency is Drude's, unscreened. All electrons are taken to have one mean free path λ, which isn't calculated. Correlations that make electrons heavier are left out.", "These are the figures of the magnetic order that is given, and can change much with that order.", "The remaining notes are on the crystal's structure and ground state.", "r²SCAN puts the magnetic metals Cr, Fe and Co too low in energy beside many of their compounds, so one that has been made can seem unstable, most of all where that element is among its competing phases.", "r²SCAN can give a metal moments that are too large, or that the real one lacks, and can choose the wrong order."], "structure": {"cell": {"a": 4.18, "b": 5.931, "c": 12.545}, "sites": [["Ti", "2a", 0, 0, 0], ["Ti", "4i", 0, 0, 0.341], ["Ti", "4j", 0.5, 0, 0.1684], ["Co", "4h", 0, 0.2621, 0.5], ["Co", "8l", 0, 0.2443, 0.1706], ["Zn", "2d", 0.5, 0, 0.5]], "relaxed_in": "r²SCAN", "starting_structure": "a calculated one from the Alexandria database"}, "values": {"plasma_frequency_eV": 2.77, "rms_fermi_velocity_1e5_m_per_s": 3.42, "resistivity_times_mean_free_path_1e-16_ohm_m2": 23.8, "lowest_plasma_frequency_eV": 2.41, "highest_plasma_frequency_eV": 3.03, "resistivity_times_mean_free_path_along_best_axis_1e-16_ohm_m2": 19.8, "resistivity_times_mean_free_path_along_worst_axis_1e-16_ohm_m2": 30.6, "spin_polarisation_of_current_percent": 98}, "ground_state": {"method": "r²SCAN", "program": "dft", "energy_above_hull_meV_per_atom": 2, "magnetic_order": "ferromagnetic"}, "notes_on_the_results": {"notes": ["The plasma frequency is 3.03 eV along b, 2.83 along a and 2.41 along c, with a root mean square of 2.77.", "The resistivity times λ is 19.8 × 10⁻¹⁶ Ω m² along b, 23.4 along a and 30.6 along c, with a harmonic mean of 23.8.", "The mean plasma frequency is 2.75 eV for the majority spin and 0.30 eV for the minority spin, which add in squares. In these sums the two spins have 0.31 and 0.02 states per eV and atom, with root-mean-square velocities of 3.48 and 1.72 × 10⁵ m/s. With one relaxation time, the current's spin polarisation is 98%, in favour of the majority spin."]}, "run_times": {"this_property": ["r²SCAN single point with band energies, 6 runs (12 atoms, 560 k-points, spin-polarised): from 25 s (bands at 93 k-points) to 47 s (bands at 320 k-points) on 16 vCPUs (AMD EPYC), summing to 3.9 min.", "BoltzTraP2, band interpolation and Boltzmann transport, 3 runs (12 atoms, 13 bands): from 4 s (93 irreducible k-points) to 6 s (578 irreducible k-points) on 4 vCPUs (AMD EPYC), summing to 14 s.", "Together these used 63 vCPU-minutes."]}}